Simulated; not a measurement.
{"formula": "LiCrMo2O8", "space_group": "P-1", "property": "electric field gradients and quadrupole couplings", "method": {"name": "r²SCAN+U (U = 1 eV on Cr and 2.7 eV on Mo)", "program": "dft", "known_error": "In our tests on 74 crystals, none a known magnet or with a U, 83 quadrupole couplings lay typically 10% from the measured ones, but small ones can be far off, and in four salts with nearly degenerate d orbitals Fe's Mössbauer splittings were mostly 1.6 to 3 times too large."}, "notes": ["The gradients are for atoms at rest. Vzz is the tensor's principal value of largest size. A coupling is the size of eQVzz/h, for the isotope's tabulated quadrupole moment Q (Stone, IAEA, INDC(NDS)-0833, 2021). A site's number counts its element's sites in the structure's order.", "The gradients are those of the magnetic state, whose order, uneven filling of the orbitals or slight distortion can give a site a gradient or an asymmetry that the structure's symmetry forbids. Where it makes a site's atoms differ, the largest is given. An NQR line leaves out the hyperfine field of that order, which would split it.", "The remaining notes are on the crystal's structure and ground state.", "In our tests on oxides, the gap in r²SCAN with a U missed measured ones by 0.5 eV on average, and was about as often too wide as too narrow.", "r²SCAN+U can choose the wrong magnetic order, or give one to a crystal that really has none."], "caution": "Some of these results are doubtful; see the notes after them.", "values": {"sites": {"Li": {"Vzz_1e21_V_per_m2": -0.083, "asymmetry": 0.59, "Vzz_axis": "at 29° to its shortest bond (to O)", "isotope": "7Li", "quadrupole_coupling_size_MHz": 0.08, "highest_NQR_line_MHz": 0.043}, "Cr": {"Vzz_1e21_V_per_m2": 0.73, "asymmetry": 0.73, "isotope": "53Cr", "quadrupole_coupling_size_MHz": 2.63, "highest_NQR_line_MHz": 1.43}, "Mo1": {"Vzz_1e21_V_per_m2": 6.57, "asymmetry": 0.32, "isotope": "95Mo", "quadrupole_coupling_size_MHz": 3.49, "highest_NQR_line_MHz": 1.03}, "Mo2": {"Vzz_1e21_V_per_m2": -11.6, "asymmetry": 0.96, "isotope": "95Mo", "quadrupole_coupling_size_MHz": 6.16, "highest_NQR_line_MHz": 1.64}, "O1": {"Vzz_1e21_V_per_m2": -2.19, "asymmetry": 0.18, "isotope": "17O", "quadrupole_coupling_size_MHz": 1.36, "highest_NQR_line_MHz": 0.405}, "O2": {"Vzz_1e21_V_per_m2": 4.66, "asymmetry": 0.48, "isotope": "17O", "quadrupole_coupling_size_MHz": 2.88, "highest_NQR_line_MHz": 0.83}, "O3": {"Vzz_1e21_V_per_m2": 4.34, "asymmetry": 0.37, "isotope": "17O", "quadrupole_coupling_size_MHz": 2.69, "highest_NQR_line_MHz": 0.785}, "O4": {"Vzz_1e21_V_per_m2": -2.07, "asymmetry": 0.82, "isotope": "17O", "quadrupole_coupling_size_MHz": 1.28, "highest_NQR_line_MHz": 0.349}, "O5": {"Vzz_1e21_V_per_m2": 2.35, "asymmetry": 0.75, "isotope": "17O", "quadrupole_coupling_size_MHz": 1.46, "highest_NQR_line_MHz": 0.401}, "O6": {"Vzz_1e21_V_per_m2": 4.38, "asymmetry": 0.37, "isotope": "17O", "quadrupole_coupling_size_MHz": 2.71, "highest_NQR_line_MHz": 0.792}, "O7": {"Vzz_1e21_V_per_m2": -6.44, "asymmetry": 0.57, "isotope": "17O", "quadrupole_coupling_size_MHz": 3.99, "highest_NQR_line_MHz": 1.13}, "O8": {"Vzz_1e21_V_per_m2": 4.84, "asymmetry": 0.37, "isotope": "17O", "quadrupole_coupling_size_MHz": 3.0, "highest_NQR_line_MHz": 0.875}}}, "structure": {"cell": {"a": 6.704, "b": 7.147, "c": 7.251, "alpha": 91.08, "beta": 110.11, "gamma": 105.51}, "sites": [["Li", "2i", 0.2268, 0.0495, 0.2443], ["Cr", "2i", 0.4088, 0.6006, 0.8231], ["Mo", "2i", 0.176, 0.5313, 0.2815], ["Mo", "2i", 0.3315, 0.0747, 0.7834], ["O", "2i", 0.0936, 0.9821, 0.8327], ["O", "2i", 0.1167, 0.5529, 0.8502], ["O", "2i", 0.2402, 0.5346, 0.5389], ["O", "2i", 0.2493, 0.0755, 0.5329], ["O", "2i", 0.282, 0.7714, 0.2427], ["O", "2i", 0.3087, 0.3657, 0.2194], ["O", "2i", 0.4234, 0.3393, 0.8887], ["O", "2i", 0.4802, 0.8863, 0.8405]], "relaxed_in": "r²SCAN+U (U = 1 eV on Cr and 2.7 eV on Mo)", "starting_structure": "a calculated one from the Materials Project"}, "ground_state": {"method": "r²SCAN+U", "program": "dft", "energy_above_hull_meV_per_atom": 0, "magnetic_order": "antiferromagnetic"}, "notes_on_the_results": {"notes": ["Where the asymmetry is near 1, Vzz's sign and axis say little."]}, "run_times": {"this_property": ["r²SCAN+U single point with electric field gradients (48 atoms, 75 k-points, spin-polarised): 2.1 min on 16 vCPUs (AMD EPYC)."]}}